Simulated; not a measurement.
{"step": "Ta(NH3)Br4* → Ta(NH2)Br4* + H*", "face": "ε-TaN(10-11)", "about": "Part of a network of reactions for the thermal atomic layer deposition of TaN on itself. The slab was cut from the crystal at rev-vdW-DF2's lattice (a = 5.210, c = 2.913 Å), and is 9.2 Å thick, with its lowest 58% of atoms held and N outermost. In rev-vdW-DF2 it had the lowest surface energy of 12 endings with the film's own formula, of 4 low-index faces that aren't polar, each in its smallest cell. In rev-vdW-DF2's tests of this slab with Cl, CO and an adatom, a finer k-mesh than the energies' moved an energy of adsorption by up to 0.02 eV (0.7%), a wider cell (where the site was the same) by 0.006 eV (0.3%), and more held layers by 0.03 eV (1.1%), where the percentages are of those energies' mean size. Vibrations are taken on a rigid slab, so by the reduced mass the stretch of a bond to one of its N, other than H's, can be a quarter or more too low. The film is taken to be this form of the crystal, though it may grow in another, or be amorphous.", "method": "Plane-wave PAW DFT in our DFT code. rev-vdW-DF2 made the structures and vibrations, from starts that learned potentials proposed, and r²SCAN+rVV10, optB88-vdW and RPBE are single points on those structures. optB88-vdW is close kin to rev-vdW-DF2, so their agreement shows little, and RPBE has no dispersion, so it binds large fragments too weakly. A star marks what is adsorbed. Each fragment is alone in its cell on a clean face, where a film that grows is crowded and rough. Energies are electronic, with no zero-point energy unless they say so. The slab is Ta48N48, with its lowest 56 atoms held, in a cell of 1.12 nm² by 27.5 Å, with a dipole correction. Its k-mesh is 2×2 shifted for structures and 3×3 shifted for energies, which are extrapolated from a Gaussian smearing of 0.2 eV. Each energy had a search for lower electronic states. rev-vdW-DF2's also tested for a magnet, and the other methods have spin only where it found one. Wavenumbers are with the slab held still, so by the reduced mass the stretch of a bond to one of its atoms is too low, by up to about half where that atom is much the lighter. Reactants and products are each at their lowest found, and apart, from runs that aren't among those timed here. Atoms count as bonded within 1.22 times the sum of their covalent radii plus 0.1 Å, and hollows of different stacking aren't told apart.", "search": "The learned potential PET-MAD began 18 scans and 40 guesses with the bonds half made, and refined the lowest, which it also tried at 24 other places. Another learned potential climbed from 32 copies of the lowest tops. DFT tried 2 of the lowest paths, and a lower one may exist. Moves between sites and conformers are taken to be faster than the step. One calculator jumped between all these structures, which is the likely cause of any warning on its trajectory's energy.", "known_errors": ["Against 15 barriers of small molecules on Ru, Rh, Ir and NiAl, derived from measurements (three are those of functionals that match molecular beams, one of them RPBE), the mean absolute error was 0.41 eV (46% of the mean size) in rev-vdW-DF2, 0.50 (55%) in r²SCAN+rVV10, 0.35 (39%) in optB88-vdW and 0.16 (18%) in RPBE. On average rev-vdW-DF2 put the 7 from the gas 0.56 eV (77%) too low, the 5 splittings on the surface 0.29 eV (31%) too low and the 3 recombinations 0.28 eV (22%) too high. In rev-vdW-DF2, 29 differences between them of over 0.2 eV (0.87 on average) were 58% off, and 86% had the right sign. So rev-vdW-DF2 missed our pass mark (0.2 eV and 25%, with differences under 50% off and 85% right in sign). RPBE met it. Trends between faces are barely tested. No measured case had a halogen, a precursor or a large ligand, or was on Mo or a silicide.", "In all 26 whole reactions that were checked against tabulated enthalpies (of metal halides, carbonyls and RuO₄), all four methods put the way from the gaseous precursor to the film too far uphill, by a mean 1.6 to 1.9 eV a molecule (47% to 57% of the mean size). Their spread doesn't show this error, and how it's shared among the steps is unknown.", "A random 162 steps were searched again on PET-MAD alone, about three times as hard and from another seed. In rev-vdW-DF2 its top was over 0.1 eV lower (about 14% of a typical barrier) in 24, and that much higher in 11. Only 10 of the lower ones were converged saddles that lead to the products, and those were at most 0.5 eV lower.", "As a test of the program alone, VASP made r²SCAN+rVV10 single points on the same structures for 1099 steps of smaller fragments without spin. Its barriers differed from our DFT code's by a mean 0.004 eV (0.6% of their mean size), and by at most 0.03."], "outcome": "The top is a saddle that was converged on DFT's forces, with a negative curvature along its mode. DFT relaxations from its two sides gave the structures before and after it. Those could stop at 0.05 eV/Å, so either may be a shelf and no true minimum.", "top_above_the_reactants_eV": {"r²SCAN+rVV10": 1.29, "optB88-vdW": 1.22, "RPBE": 1.37}, "rates": {"about": "By transition-state theory, at kT/h over the highest in free energy of the top and the two sides, with no tunnelling, diffusion or count of equivalent paths. Where two fragments meet, a constant is per site, and is to be multiplied by both coverages. The adsorbate's atoms vibrate harmonically on a rigid slab, with imaginary modes and those under 50 cm⁻¹ raised to that, which understates the entropy of what is loosely bound.", "°C": [200, 300, 400], "forward": {"rev-vdW-DF2_zero_point_change_to_the_top_eV": -0.2, "rev-vdW-DF2_prefactor_over_the_top_at_300_°C_per_s": "4.1e+12", "log10_rate_constant_per_s": {"rev-vdW-DF2": [2.3, 4.1, 5.4], "r²SCAN+rVV10": [1.0, 3.1, 4.5], "optB88-vdW": [1.7, 3.7, 5.0], "RPBE": [0.1, 2.4, 3.9], "range": [2.2, 1.7, 1.5], "range_without_RPBE": [1.3, 1.0, 0.9]}}}, "in_rev-vdW-DF2": {"apart": {"Ta(NH3)Br4*": "Ta to 1 N and 2 Ta; Br to 2 Ta; Br to 1 Ta (×2)", "H*": "H to 2 Ta"}, "along_the_path": {"before": {"eV_against_the_top_on_the_structures_mesh": -0.32, "parting_N6–H8_Å": 1.04, "bonded": "Ta to 1 N and 2 Ta; Br to 2 Ta (×2); Br to 1 Ta"}, "top": {"eV_against_the_top_on_the_structures_mesh": 0.0, "parting_N6–H8_Å": 1.33, "bonded": "Ta to 1 N and 2 Ta; Br to 2 Ta (×2); Br to 1 Ta"}, "after": {"eV_against_the_top_on_the_structures_mesh": -1.41, "parting_N6–H8_Å": 2.84, "bonded": "Ta to 1 N and 2 Ta; Br to 2 Ta (×2); Br to 1 Ta; H to 2 Ta"}}, "at_the_top": {"bonds_to_the_slab_Å": {"Ta1–N(s)": [1.97], "Ta1–Ta(s)": [3.14, 3.35], "Br2–Ta(s)": [2.71, 2.76], "Br3–Ta(s)": [2.67, 3.1], "Br4–Ta(s)": [2.78]}, "own_bonds_Å": {"Ta1–Br2": 2.84, "Ta1–Br3": 2.77, "Ta1–Br4": 2.58, "Ta1–Br5": 2.5, "Ta1–N6": 2.12, "N6–H7": 1.03, "N6–H8": 1.33, "N6–H9": 1.03}, "bader_charge_e": -0.66, "bader_charges_e": {"Ta1": 1.94, "Br2": -0.57, "Br3": -0.6, "Br4": -0.53, "Br5": -0.55, "N6": -1.11, "H7": 0.37, "H8": 0.03, "H9": 0.36}, "work_function_eV": {"clean": 4.28, "with_it": 4.26}, "d_band_centre_of_the_bonded_atoms_when_clean_eV": 0.9, "largest_move_of_a_slab_atom_Å": 0.23, "wavenumbers_cm-1": "1303i 31 42 47 52 61 79 96 111 122 140 150 158 162 190 192 239 254 432 509 718 764 1198 1222 1497 3282 3388", "structure_Å": "Ta1 0.00 0.00 1.97; Br2 -0.85 -2.63 1.31; Br3 2.72 0.42 1.65; Br4 -2.58 0.13 2.07; Br5 0.67 -0.93 4.19; N6 -0.08 2.12 2.03; H7 -0.71 2.52 2.73; H8 -0.61 2.53 0.88; H9 0.80 2.65 2.05; Ta(s) 1.53 -0.99 -0.84; Ta(s) -1.84 -0.82 -0.44; N(s) 0.00 0.11 0.01; Ta(s) -0.41 -3.60 -1.23; Ta(s) 3.68 1.69 -0.50"}}, "notes": ["Ta(NH2)Br4* has no energy, as it relaxed to Ta(NH2)Br2* + 2 Br*."], "run_times": ["a search for a fragment's poses with the learned potential PET-MAD (105 atoms): 700 s on 16 vCPUs (AMD EPYC).", "a search for a step's saddles with the learned potential PET-MAD (105 atoms): 1,995 s on 16 vCPUs (AMD EPYC).", "rev-vdW-DF2 search for a saddle and its ends in our DFT code, with the learned potential PET-MAD choosing the steps, 2 runs (105 atoms): 1,998 to 4,350 s each on 16 vCPUs (AMD EPYC).", "rev-vdW-DF2 relaxation of a slab in our DFT code (96 atoms): 72 s on 16 vCPUs (AMD EPYC).", "rev-vdW-DF2 single point on a slab in our DFT code, with a search for lower electronic states, 2 runs (96 atoms): 88 to 674 s each on 16 vCPUs (AMD EPYC, Intel Xeon).", "r²SCAN+rVV10 single point on a slab in our DFT code, with a search for lower electronic states, 2 runs (96 to 105 atoms): 255 to 280 s each on 16 vCPUs (AMD EPYC).", "optB88-vdW single point on a slab in our DFT code, with a search for lower electronic states, 2 runs (96 to 105 atoms): 105 to 127 s each on 16 vCPUs (AMD EPYC, Intel Xeon).", "RPBE single point on a slab in our DFT code, with a search for lower electronic states, 2 runs (96 to 105 atoms): 78 to 103 s each on 16 vCPUs (AMD EPYC, Intel Xeon).", "searches for saddles and their ends with a learned potential, and not DFT (105 atoms): 10 s on one shared H100.", "rev-vdW-DF2 single point on a slab in our DFT code, with a search for lower electronic states (105 atoms): 651 s on 32 vCPUs (Intel Xeon).", "rev-vdW-DF2 force constants of an adsorbate by finite differences in our DFT code, 2 runs (105 atoms): 1,177 to 3,138 s each on 16 vCPUs (AMD EPYC, Intel Xeon)."]}